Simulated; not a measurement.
{"step": "SiBrI2* → SiI2* + Br*", "face": "ScSi(010)", "about": "Part of a network of reactions for the thermal atomic layer deposition of ScSi on itself. The slab was cut from the crystal at rev-vdW-DF2's lattice (a = 3.975, b = 9.870, c = 3.658 Å), and is 7.6 Å thick, with its lowest 50% of atoms held and Sc and Si outermost. In rev-vdW-DF2 it had the lowest surface energy of 26 endings of 9 low-index faces that aren't polar, each in its smallest cell, at chemical potentials midway between those of the film's equilibria with its two neighbouring solids. In rev-vdW-DF2's tests of this slab with Cl, CO and an adatom, a finer k-mesh than the energies' moved an energy of adsorption by up to 0.01 eV (0.6%), a wider cell (where the site was the same) by 0.007 eV (0.3%), and more held layers by 0.02 eV (1.1%), where the percentages are of those energies' mean size. Its low work function can bring the program's warning of density in the vacuum, but 7.5 Å more vacuum moved the energies of HN(CH₃)₂, CH₃ and Br by at most 0.001 eV (0.1% of their binding).", "method": "Plane-wave PAW DFT in our DFT code. rev-vdW-DF2 made the structures and vibrations, from starts that learned potentials proposed, and r²SCAN+rVV10, optB88-vdW and RPBE are single points on those structures. optB88-vdW is close kin to rev-vdW-DF2, so their agreement shows little, and RPBE has no dispersion, so it binds large fragments too weakly. A star marks what is adsorbed. Each fragment is alone in its cell on a clean face, where a film that grows is crowded and rough. Energies are electronic, with no zero-point energy unless they say so. The slab is Sc32Si32, with its lowest 32 atoms held, in a cell of 1.16 nm² by 25 Å, with a dipole correction. Its k-mesh is 2×2 shifted for structures and 3×3 for energies, which are extrapolated from a Gaussian smearing of 0.2 eV. Each energy had a search for lower electronic states. rev-vdW-DF2's also tested for a magnet, and the other methods have spin only where it found one. Wavenumbers are with the slab held still, so by the reduced mass the stretch of a bond to one of its atoms is too low, by up to about half where that atom is much the lighter. Reactants and products are each at their lowest found, and apart, from runs that aren't among those timed here. Atoms count as bonded within 1.22 times the sum of their covalent radii plus 0.1 Å, and hollows of different stacking aren't told apart.", "search": "The learned potential PET-MAD began 18 scans and 40 guesses with the bonds half made, and refined the lowest, which it also tried at 24 other places. Another learned potential climbed from 32 copies of the lowest tops. DFT tried 3 of the lowest paths, and a lower one may exist. Moves between sites and conformers are taken to be faster than the step. One calculator jumped between all these structures, which is the likely cause of any warning on its trajectory's energy.", "known_errors": ["Against 15 barriers of small molecules on Ru, Rh, Ir and NiAl, derived from measurements (three are those of functionals that match molecular beams, one of them RPBE), the mean absolute error was 0.41 eV (46% of the mean size) in rev-vdW-DF2, 0.50 (55%) in r²SCAN+rVV10, 0.35 (39%) in optB88-vdW and 0.16 (18%) in RPBE. On average rev-vdW-DF2 put the 7 from the gas 0.56 eV (77%) too low, the 5 splittings on the surface 0.29 eV (31%) too low and the 3 recombinations 0.28 eV (22%) too high. In rev-vdW-DF2, 29 differences between them of over 0.2 eV (0.87 on average) were 58% off, and 86% had the right sign. So rev-vdW-DF2 missed our pass mark (0.2 eV and 25%, with differences under 50% off and 85% right in sign). RPBE met it. Trends between faces are barely tested. No measured case had a halogen, a precursor or a large ligand, or was on Mo or a silicide.", "A random 162 steps were searched again on PET-MAD alone, about three times as hard and from another seed. In rev-vdW-DF2 its top was over 0.1 eV lower (about 14% of a typical barrier) in 24, and that much higher in 11. Only 10 of the lower ones were converged saddles that lead to the products, and those were at most 0.5 eV lower.", "As a test of the program alone, VASP made r²SCAN+rVV10 single points on the same structures for 1099 steps of smaller fragments without spin. Its barriers differed from our DFT code's by a mean 0.004 eV (0.6% of their mean size), and by at most 0.03."], "outcome": "The top is a saddle that was converged on DFT's forces, with a negative curvature along its mode. DFT relaxations from its two sides gave the structures before and after it. Those could stop at 0.05 eV/Å, so either may be a shelf and no true minimum. The saddle's mode hardly changes the reacting Br–Si distance, so it's mainly another motion, such as a turn, a slide or an approach to the slab.", "top_above_the_reactants_eV": {"rev-vdW-DF2": 0.01, "r²SCAN+rVV10": 0.01, "optB88-vdW": 0.02, "RPBE": 0.01, "range": "0.01 eV, of values near zero (0.01 eV without RPBE)"}, "rates": {"about": "By transition-state theory, at kT/h over the highest in free energy of the top and the two sides, with no tunnelling, diffusion or count of equivalent paths. Where two fragments meet, a constant is per site, and is to be multiplied by both coverages. The adsorbate's atoms vibrate harmonically on a rigid slab, with imaginary modes and those under 50 cm⁻¹ raised to that, which understates the entropy of what is loosely bound.", "°C": [200, 300, 400], "forward": {"rev-vdW-DF2_zero_point_change_to_the_top_eV": 0.0, "rev-vdW-DF2_prefactor_over_the_top_at_300_°C_per_s": "1.9e+12", "log10_rate_constant_per_s": {"rev-vdW-DF2": [12.2, 12.2, 12.2], "r²SCAN+rVV10": [12.2, 12.2, 12.2], "optB88-vdW": [12.2, 12.2, 12.2], "RPBE": [12.2, 12.2, 12.3], "range": [0.0, 0.0, 0.1], "range_without_RPBE": [0.0, 0.0, 0.0]}}}, "in_rev-vdW-DF2": {"apart": {"SiBrI2*": "Si to 1 Sc; I to 1 Sc; I to 2 Sc", "Br*": "Br to 2 Sc"}, "along_the_path": {"before": {"eV_against_the_top_on_the_structures_mesh": -0.01, "parting_Br1–Si2_Å": 2.32, "bonded": "Si to 1 Sc; I to 1 Sc; I to 2 Sc"}, "top": {"eV_against_the_top_on_the_structures_mesh": 0.0, "parting_Br1–Si2_Å": 2.32, "bonded": "Si to 1 Sc; I to 1 Sc; I to 2 Sc"}, "after": {"eV_against_the_top_on_the_structures_mesh": -2.36, "parting_Br1–Si2_Å": 4.21, "bonded": "Br to 2 Sc; Si to 2 Sc and 1 Si; I to 2 Sc (×2)"}}, "at_the_top": {"bonds_to_the_slab_Å": {"Si2–Sc(s)": [2.68], "I3–Sc(s)": [2.86], "I4–Sc(s)": [3.05, 3.09]}, "own_bonds_Å": {"Br1–Si2": 2.32, "Si2–I3": 2.97, "Si2–I4": 2.74}, "bader_charge_e": -1.16, "bader_charges_e": {"Br1": -0.64, "Si2": 0.54, "I3": -0.55, "I4": -0.52}, "work_function_eV": {"clean": 2.93, "with_it": 4.17}, "d_band_centre_of_the_bonded_atoms_when_clean_eV": 1.38, "largest_move_of_a_slab_atom_Å": 0.15, "wavenumbers_cm-1": "29i 16 29 35 50 66 79 90 93 125 220 328", "structure_Å": "Br1 0.00 0.00 4.29; Si2 -0.86 -0.63 2.22; I3 -1.92 -3.28 3.00; I4 -3.32 0.51 2.60; Sc(s) 0.68 -0.74 0.03; Sc(s) -1.75 -3.42 0.15; Sc(s) -4.64 -0.71 0.09; Sc(s) -2.23 1.89 0.10"}}, "notes": ["SiI2* has no energy, as it relaxed to SiI* + I*.", "Past the top further bonds part, to give SiI* + Br* + I*, so the path doesn't end at the equation's products, and any backward rate follows only from detailed balance."], "run_times": ["a search for a fragment's poses with the learned potential PET-MAD (68 atoms): 366 s on 16 vCPUs (AMD EPYC).", "a search for a step's saddles with the learned potential PET-MAD (68 atoms): 920 s on 16 vCPUs (AMD EPYC).", "rev-vdW-DF2 search for a saddle and its ends in our DFT code, with the learned potential PET-MAD choosing the steps, 2 runs (68 atoms): 633 to 774 s each on 16 vCPUs (Intel Xeon).", "rev-vdW-DF2 relaxation of a slab in our DFT code (64 atoms): 66 s on 16 vCPUs (Intel Xeon).", "rev-vdW-DF2 single point on a slab in our DFT code, with a search for lower electronic states, 3 runs (64 to 68 atoms): 26 to 242 s each on 16 vCPUs (AMD EPYC, Intel Xeon).", "r²SCAN+rVV10 single point on a slab in our DFT code, with a search for lower electronic states, 2 runs (64 to 68 atoms): 99 to 119 s each on 16 vCPUs (AMD EPYC).", "optB88-vdW single point on a slab in our DFT code, with a search for lower electronic states, 2 runs (64 to 68 atoms): 34 to 60 s each on 16 vCPUs (AMD EPYC).", "RPBE single point on a slab in our DFT code, with a search for lower electronic states, 2 runs (64 to 68 atoms): 28 to 48 s each on 16 vCPUs (AMD EPYC, Intel Xeon).", "searches for saddles and their ends with a learned potential, and not DFT (68 atoms): 23 s on one shared H100.", "rev-vdW-DF2 force constants of an adsorbate by finite differences in our DFT code (68 atoms): 248 s on 16 vCPUs (AMD EPYC)."]}